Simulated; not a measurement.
{"material": "amorphous C₅₆H₄₄ at 2.476 g/cm³", "nominal_atomic_percent": {"C": 56.0, "H": 44.0}, "how_its_cells_were_made": "Learned potentials (NEPs) cooled 6 melts of about 146 atoms (starting temperature 4000 K) at 8.8 K/ps, at the stated density. Of several coolings of each, the amorphous one of lowest energy was annealed by the learned potential PET-MAD. The amorphous ones were 6 from NEP89. VASP, in r²SCAN+rVV10 without spin, then relaxed each glass's atoms at 0 K. Springs hindered gas molecules from forming while it was hot. The density is an input. So fast a quench leaves far more dangling bonds than a real film has, and the composition may really crystallise or unmix.", "cell": "Number 4 of 6. One cell's values scatter about the glass's.", "atoms_in_the_cell": {"C": 82, "H": 64}, "structure": {"method": "A learned potential's quench, last relaxed in r²SCAN+rVV10 by our DFT code.", "cubic_cell_side_angstrom": 8.895, "positions_angstrom": {"C": [[1.43, 8.09, 6.98], [7.12, 7.61, 7.55], [3.96, 7.66, 1.63], [3.64, 4.42, 5.38], [3.67, 5.38, 6.54], [7.82, 5.29, 7.2], [5.06, 2.54, 4.63], [4.05, 1.09, 6.71], [6.27, 7.05, 2.17], [7.26, 8.28, 4.06], [5.98, 0.1, 4.5], [7.48, 3.4, 3.96], [8.54, 3.58, 2.97], [3.52, 1.45, 2.32], [8.57, 8.69, 4.61], [5.01, 4.15, 4.68], [0.76, 4.32, 5.93], [1.02, 1.96, 4.23], [7.32, 7.51, 2.89], [4.52, 2.31, 6.03], [8.67, 2.78, 7.56], [2.63, 1.31, 7.18], [5.15, 4.91, 3.32], [0.92, 8.15, 3.96], [0.09, 8.7, 1.52], [1.43, 3.55, 0.29], [7.44, 2.04, 4.51], [3.25, 3.07, 5.86], [3.89, 3.65, 0.06], [2.12, 6.47, 2.6], [8.28, 1.41, 8.07], [5.63, 2.86, 6.9], [5.6, 2.98, 1.68], [0.8, 6.93, 3.16], [8.64, 7.4, 2.2], [6.43, 6.42, 0.85], [0.28, 5.67, 3.76], [6.27, 8.88, 0.28], [2.38, 0.67, 8.5], [2.71, 7.27, 1.57], [6.2, 1.59, 4.49], [1.25, 6.74, 6.3], [8.55, 4.96, 2.6], [6.11, 7.44, 8.64], [0.14, 5.22, 8.02], [4.66, 1.84, 1.56], [2.6, 5.04, 7.54], [4.87, 4.08, 2.17], [0.95, 3.31, 3.62], [3.73, 0.52, 3.27], [1.98, 7.27, 0.32], [5.96, 5.96, 6.11], [6.75, 0.97, 8.11], [4.93, 7.38, 2.69], [4.28, 8.54, 6.32], [0.84, 1.69, 5.66], [2.58, 3.66, 8.18], [1.74, 0.57, 6.22], [8.66, 1.3, 4.72], [2.69, 4.87, 4.31], [2.46, 8.11, 8.09], [4.85, 2.54, 0.35], [7.23, 6.5, 6.61], [4.49, 6.25, 3.57], [8.23, 4.56, 5.99], [4.96, 5.82, 7.14], [4.77, 6.9, 8.11], [1.26, 5.38, 7.0], [0.92, 2.88, 6.55], [5.96, 2.31, 8.23], [3.02, 6.21, 3.76], [1.21, 4.58, 4.47], [6.72, 0.02, 6.85], [8.41, 1.06, 2.0], [7.36, 4.35, 5.04], [3.68, 4.3, 1.39], [3.92, 7.99, 7.68], [5.67, 8.59, 5.89], [0.09, 3.81, 8.61], [2.35, 2.76, 7.03], [6.08, 4.85, 5.35], [5.05, 8.78, 3.34]], "H": [[2.88, 5.68, 8.34], [8.77, 0.7, 7.45], [7.4, 5.99, 0.7], [7.71, 1.52, 1.32], [0.24, 5.1, 1.7], [6.52, 2.7, 6.32], [3.37, 6.33, 6.14], [2.37, 0.35, 5.39], [3.5, 5.36, 1.28], [2.99, 4.21, 3.52], [5.6, 0.43, 2.58], [8.63, 8.34, 5.63], [7.56, 5.3, 2.38], [2.84, 3.88, 1.91], [5.76, 5.56, 0.77], [1.99, 6.62, 5.54], [8.72, 8.59, 0.48], [8.55, 6.7, 1.4], [3.09, 0.93, 0.36], [4.51, 4.35, 8.45], [7.52, 0.39, 6.26], [8.07, 7.74, 8.05], [8.22, 3.82, 0.49], [5.44, 5.08, 7.78], [0.51, 8.23, 7.52], [5.53, 3.91, 6.98], [2.93, 0.11, 3.84], [1.89, 6.23, 0.12], [4.29, 2.33, 3.93], [7.84, 0.97, 2.89], [5.42, 0.45, 0.76], [1.29, 8.87, 3.25], [0.95, 7.5, 0.41], [1.88, 5.52, 2.14], [1.66, 8.07, 4.7], [3.65, 8.18, 5.51], [4.3, 8.31, 0.88], [2.8, 2.57, 5.02], [0.16, 5.94, 8.82], [4.33, 8.75, 8.31], [8.73, 1.35, 0.12], [8.33, 3.0, 2.11], [1.16, 8.84, 1.55], [6.72, 3.0, 8.56], [6.59, 3.47, 3.39], [6.67, 2.86, 1.7], [7.83, 3.1, 6.97], [4.63, 1.12, 7.61], [0.35, 6.77, 5.74], [8.37, 5.97, 4.4], [7.05, 4.76, 7.74], [0.34, 1.72, 2.13], [1.48, 2.59, 0.8], [6.94, 8.79, 1.11], [1.55, 4.31, 1.03], [1.7, 3.3, 2.84], [1.4, 0.92, 8.85], [6.19, 5.19, 3.25], [2.86, 7.02, 4.45], [4.91, 6.51, 4.54], [1.73, 1.35, 3.74], [4.3, 6.43, 0.06], [2.51, 1.77, 2.06], [7.75, 6.84, 5.73]]}}, "density": {"method": "It's an input.", "g_per_cm3": 2.48}, "pressure": {"method": "The static pressure at that density, in r²SCAN+rVV10 by our DFT code.", "known_error": "It was within 1.5 GPa of VASP's in 19 films. It depends on the quench, and isn't a prediction of a deposited film's stress.", "caution": "Some of these results are doubtful; see the notes after them.", "gpa": 34.8, "notes_on_the_results": {"caution": ["At this density the quenched network is strongly compressed, so the values below aren't those of a film that is free of stress."]}}, "thermal_conductivity": {"method": "Calculated by the harmonic theory of Allen and Feldman, in r²SCAN+rVV10 without spin, by our plane-wave PAW DFT code. That relaxed the cell's atoms again at its volume, to 0.003 eV/Å, and found its force constants by perturbation theory, at 500 eV and the k-point (¼, ¼, ¼). They were interpolated to 4×4×4 wavevectors. The long-ranged forces of the Born charges are left out in this cell, where the filled and empty levels at that k-point, which may be a defect's, lie within 0.5 eV, and the levels there are smeared by 0.05 eV. A mode's diffusivity sums its couplings to the others by the heat flux, and we gave that sum's delta function a Gaussian's standard deviation of 2.7 meV, which is four spacings of the lower half of the modes. The modes have Bose–Einstein statistics, and the structure is frozen at every temperature. Anharmonicity, the long free paths of sound waves, any electrons' heat and a film's interfaces are left out.", "known_error": "It failed its check, and can read far too low. For 17 films of silicon nitride, silicon and carbon at room temperature, it gave a median 0.7 of the measured value, and 0.4 to 1.0 for eight in ten. It told them apart no better than one constant does. Hydrogenated silicon came out at a third of the measured value, and a bulk diamond-like carbon at under a tenth. Three carbon films read 0.8 to 1.5 at room temperature, and 0.4 to 0.9 at 100 K.", "cautions": ["Some of these results are doubtful; see the notes after them."], "at_300_k_w_per_m_k": 1.47, "along_x_y_and_z_at_300_k_w_per_m_k": [1.62, 1.55, 1.23], "by_temperature_w_per_m_k": {"100 K": 0.385, "150 K": 0.692, "200 K": 0.983, "250 K": 1.24, "300 K": 1.47, "400 K": 1.83, "500 K": 2.08, "600 K": 2.26}, "notes_on_the_results": {"cautions": ["In this cell, halving or doubling the Gaussian changes the value at 100 K by 28%."]}}, "run_times": ["r²SCAN+rVV10 relaxation, perturbation theory and Allen–Feldman sums in our DFT code (146 atoms): 442 s on 16 vCPUs (AMD EPYC)."]}